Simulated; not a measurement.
{"material": "amorphous SiO₂/largely crystalline HfO₂ with an oxide layer of 75% Ho and 25% Ge", "family": "dipole layers between amorphous silica and largely crystalline hafnia", "design": {"dopant": "Ho", "codopant": "Ge", "share": 25}, "added_cations_1e14_per_cm2": {"Ge": 1.81, "Ho": 5.44}, "method": "Learned potentials made this structure. NEP89 quenched the two films, and PET-MAD relaxed them, and then, with every mass set to 25 u, melted the middle of the stack at 5000 K, held it at 3200 K for 4.5 ps, cooled it to 1400 K in 9 ps and then to 100 K, and relaxed it. r²SCAN in our DFT code at 500 eV (PAW, Γ point, dipole correction) then relaxed it for up to 12 steps, towards 0.12 eV/Å. Atoms tagged 0 stayed where the potentials put them, and those tagged 2 moved as one body. The undoped stacks' and crystalline oxides' values were calculated beforehand in our DFT code, with the same PAW files. A threshold shift is the vacuum step of a blank, which is the same stack with a layer of HfO₂, less this stack's. The learned potential is poor for open 4f shells, so it melted Y in place of Ho, and only the DFT relaxation tells the two apart. There Ho is trivalent, with its 4f electrons held in the core, so their levels are left out of the gap.", "check_against_measurements": "This method missed its check: for six elements, differences between mean shifts were 0.32 V off, where 0.25 was allowed and predicting no change gives 0.44. That supports a large change's direction, and not its size. The other quantities are unchecked. No measured shift was compared for Ge. No measured shift was compared for Ho.", "limits": "There is no silicon channel, gate metal or fixed charge, and the layer was put at the interface by hand. The potentials have no explicit long-range electrostatics. PET-MAD's energies favour large dipoles more than r²SCAN's do, so it probably exaggerates differences between layers. The slab's free faces can set its gap. The melt's height is fixed by an assumed volume for each oxide, which the added thickness mostly repeats.", "note": "This is one small glass. Its step scatters from glass to glass by 0.6 to 1.2 V, depending on the layer, so only the mean of many is a prediction. A state's shares are as our DFT code divides it among the atoms, and another division would give other shares.", "caution": "Some of these results are doubtful; see the notes after them.", "zero_of_the_shifts": "The blank only adds HfO₂ to HfO₂, which should shift nothing, yet its vacuum step lies 0.26 ± 0.05 V from that of the stack with no layer, for an unknown cause. So the zero of these shifts is unsure by about that much, and those from the blank were mostly more negative than the measured ones.", "threshold_shift_of_all_cells_V": {"mean": -0.332, "standard_error": 0.077, "cells": 127, "mean_from_the_stack_with_no_layer": -0.067}, "r2SCAN": {"vacuum_step_hafnia_less_silica_eV": -1.644, "slab_gap_eV": 4.048, "highest_filled_state_shares": {"O": 0.94, "Si": 0.03, "Hf": 0.0, "Ho": 0.02, "Ge": 0.0}, "lowest_empty_state_shares": {"O": 0.42, "Si": 0.0, "Hf": 0.58, "Ho": 0.0, "Ge": 0.0}, "threshold_shift_V": 0.018, "largest_force_left_eV_per_angstrom": 0.111, "dopants": {"Ge": {"effective_coordination_number": 4.47, "oxygen_bond_angstrom": 1.787, "share_of_its_oxygens_on_Si": 0.78, "share_of_its_oxygens_on_Hf": 0.11}, "Ho": {"effective_coordination_number": 5.42, "oxygen_bond_angstrom": 2.25, "share_of_its_oxygens_on_Si": 0.6, "share_of_its_oxygens_on_Hf": 0.48}}, "Si_O_Si_bridges": 37, "oxygens_on_one_Si": 22, "O_O_bonds": 0}, "structure_from_the_learned_potentials": {"cell_angstrom": [10.5, 10.5, 29.0], "elements": "O Si O O O O O O O O O O O Si Si Si O O Si Si O O O O Si Si O Si Si O Si O Si O O O O Si O Si Si O O O Si O O O O O Si O O O O O O O Si O Si O Si O O Si Si Si Si O O O O Hf O O O Hf O O O Hf O O Hf O O Hf Hf O O Hf O O O O Hf O O O O Hf Hf O Hf O Hf Hf O Hf O O O Hf O O Hf O O Hf O O O Hf Hf O Hf O O O O Hf Hf O O Hf O O O O O Hf O O Ho O O O Ho O Ge Ho Ge Ho O O O Ho O O O O O O Ho", "tags": "100110001110111100110010000011100110110001111101011010011110000111001100121121222111221122211111122121222221211212221121221121112212211221112221111111111111111111111", "positions_angstrom": [[0.426, 0.528, 9.62], [8.002, 7.991, 5.969], [7.133, 3.147, 7.34], [7.973, 6.581, 9.441], [0.768, 2.939, 17.027], [8.863, 3.274, 5.433], [6.727, 7.056, 5.583], [1.797, 2.548, 8.419], [9.48, 7.584, 12.714], [3.34, 5.318, 10.814], [2.261, 9.443, 16.597], [3.029, 1.208, 6.505], [9.617, 2.699, 13.136], [7.918, 7.616, 13.235], [9.774, 3.62, 11.788], [1.519, 8.454, 17.729], [7.755, 9.486, 5.308], [6.931, 1.698, 5.084], [6.965, 4.941, 11.799], [3.766, 9.1, 15.884], [6.109, 5.636, 7.716], [7.339, 0.576, 7.444], [0.022, 2.988, 10.468], [2.779, 5.827, 8.321], [5.842, 5.8, 6.128], [6.678, 1.872, 8.211], [9.803, 2.257, 7.888], [6.895, 0.259, 5.885], [4.38, 8.798, 9.381], [7.462, 1.979, 20.369], [2.136, 7.02, 14.407], [10.271, 7.116, 8.1], [10.006, 3.238, 6.57], [0.641, 9.377, 11.796], [6.11, 3.937, 12.743], [5.298, 10.439, 5.887], [8.354, 4.239, 11.346], [10.154, 10.049, 10.662], [10.113, 4.796, 7.016], [2.876, 5.554, 6.721], [8.895, 7.682, 8.759], [7.083, 1.742, 9.723], [9.031, 0.349, 11.489], [4.854, 9.732, 10.608], [0.005, 8.748, 13.163], [3.96, 10.206, 14.795], [8.03, 8.326, 7.554], [6.108, 5.318, 10.459], [1.516, 6.285, 6.136], [7.257, 6.216, 12.762], [3.009, 2.554, 13.59], [4.183, 9.732, 8.053], [3.497, 7.601, 15.188], [0.881, 2.665, 5.92], [4.234, 6.1, 5.998], [9.236, 8.923, 9.812], [10.458, 8.137, 17.385], [3.066, 7.946, 9.764], [2.584, 6.383, 9.799], [3.01, 3.944, 6.528], [10.464, 6.344, 6.677], [6.355, 4.455, 5.313], [4.367, 0.51, 7.091], [1.128, 6.238, 10.503], [2.411, 3.996, 13.144], [6.384, 6.278, 9.186], [2.219, 2.569, 6.839], [7.271, 3.165, 5.728], [0.376, 2.097, 9.134], [5.609, 7.714, 9.204], [9.401, 7.14, 5.67], [5.075, 1.674, 7.993], [10.262, 0.272, 16.589], [9.121, 10.096, 23.489], [0.314, 7.243, 20.233], [7.646, 0.007, 15.675], [5.621, 8.632, 22.095], [7.263, 1.566, 16.854], [2.121, 0.855, 21.909], [2.122, 3.381, 22.097], [7.372, 0.889, 23.864], [9.789, 4.132, 17.922], [2.408, 1.212, 18.209], [7.113, 8.886, 12.699], [7.37, 7.514, 22.385], [3.87, 6.14, 23.856], [5.933, 3.86, 19.439], [9.08, 9.187, 16.04], [2.122, 10.098, 23.49], [3.872, 8.948, 23.916], [9.119, 0.85, 21.906], [5.352, 5.641, 19.819], [7.013, 0.183, 18.535], [8.722, 5.78, 18.44], [0.396, 1.954, 20.137], [1.754, 9.205, 19.135], [9.149, 1.05, 19.76], [3.872, 0.89, 23.86], [2.122, 8.63, 22.098], [2.363, 7.06, 17.839], [5.622, 6.106, 21.903], [2.384, 3.276, 18.765], [3.871, 2.265, 22.389], [9.121, 3.376, 22.1], [5.621, 4.849, 23.485], [7.368, 3.7, 23.915], [3.87, 7.516, 22.387], [1.461, 1.137, 16.434], [7.37, 8.948, 23.912], [2.111, 6.383, 19.809], [9.392, 9.665, 19.466], [0.373, 3.697, 23.915], [8.7, 2.404, 18.063], [5.622, 10.099, 23.489], [9.123, 8.627, 22.097], [0.369, 6.138, 23.865], [6.042, 8.907, 18.634], [3.28, 3.799, 17.188], [9.125, 6.099, 21.904], [2.743, 0.214, 19.917], [2.116, 6.104, 21.906], [3.872, 3.699, 23.915], [5.619, 6.463, 17.998], [9.078, 7.716, 19.252], [0.371, 7.51, 22.39], [4.611, 10.19, 19.552], [5.662, 1.813, 19.497], [4.892, 8.896, 16.998], [0.372, 8.947, 23.916], [7.371, 6.141, 23.856], [0.951, 4.732, 19.018], [2.121, 4.848, 23.488], [7.37, 2.262, 22.39], [7.826, 8.254, 17.517], [1.812, 2.082, 14.68], [0.372, 2.262, 22.389], [5.621, 3.382, 22.094], [7.153, 7.703, 20.066], [3.697, 2.155, 20.192], [7.137, 2.568, 15.052], [5.624, 0.856, 21.908], [9.121, 4.847, 23.489], [0.369, 0.887, 23.86], [9.317, 4.684, 16.084], [0.471, 3.989, 14.664], [1.036, 8.216, 14.33], [5.791, 5.053, 15.483], [5.537, 2.017, 17.53], [8.191, 0.947, 13.516], [9.678, 9.804, 14.092], [1.916, 5.312, 11.915], [7.505, 6.146, 16.555], [5.86, 3.63, 14.437], [7.06, 10.316, 10.644], [2.464, 6.696, 12.892], [3.47, 4.86, 19.623], [6.389, 0.895, 12.424], [4.559, 10.417, 12.703], [4.344, 2.776, 14.511], [3.903, 7.288, 20.275], [0.218, 4.81, 12.466], [1.777, 5.73, 15.296], [8.12, 7.588, 14.916], [3.188, 1.484, 12.452], [3.879, 5.689, 16.623]]}, "structure_after_r2SCAN": {"cell_angstrom": [10.5, 10.5, 29.0], "elements": "O Si O O O O O O O O O O O Si Si Si O O Si Si O O O O Si Si O Si Si O Si O Si O O O O Si O Si Si O O O Si O O O O O Si O O O O O O O Si O Si O Si O O Si Si Si Si O O O O Hf O O O Hf O O O Hf O O Hf O O Hf Hf O O Hf O O O O Hf O O O O Hf Hf O Hf O Hf Hf O Hf O O O Hf O O Hf O O Hf O O O Hf Hf O Hf O O O O Hf Hf O O Hf O O O O O Hf O O Ho O O O Ho O Ge Ho Ge Ho O O O Ho O O O O O O Ho", "tags": "100110001110111100110010000011100110110001111101011010011110000111001100121121222111221122211111122121222221211212221121221121112212211221112221111111111111111111111", "positions_angstrom": [[0.403, 0.565, 9.628], [8.002, 7.991, 5.969], [7.133, 3.147, 7.34], [7.962, 6.593, 9.452], [0.462, 2.965, 16.773], [8.863, 3.274, 5.433], [6.727, 7.056, 5.583], [1.797, 2.548, 8.419], [9.268, 7.63, 12.553], [3.243, 5.26, 10.791], [1.978, 9.481, 16.374], [3.029, 1.208, 6.505], [9.498, 2.748, 13.065], [7.714, 7.618, 13.084], [9.653, 3.669, 11.715], [1.238, 8.494, 17.512], [7.755, 9.486, 5.308], [6.931, 1.698, 5.084], [6.818, 4.917, 11.718], [3.504, 9.125, 15.712], [6.109, 5.636, 7.716], [7.339, 0.576, 7.444], [-0.035, 3.036, 10.435], [2.779, 5.827, 8.321], [5.842, 5.8, 6.128], [6.678, 1.872, 8.211], [9.803, 2.257, 7.888], [6.895, 0.259, 5.885], [4.367, 8.794, 9.363], [7.18, 2.02, 20.134], [1.944, 6.992, 14.285], [10.271, 7.116, 8.1], [10.006, 3.238, 6.57], [0.551, 9.373, 11.751], [5.899, 3.925, 12.603], [5.298, 10.439, 5.887], [8.204, 4.208, 11.269], [10.093, 10.083, 10.624], [10.113, 4.796, 7.016], [2.876, 5.554, 6.721], [8.895, 7.682, 8.759], [7.085, 1.74, 9.718], [8.955, 0.359, 11.454], [4.82, 9.755, 10.568], [-0.187, 8.745, 13.057], [3.769, 10.179, 14.593], [8.03, 8.326, 7.554], [5.998, 5.357, 10.389], [1.516, 6.285, 6.136], [7.118, 6.158, 12.718], [2.815, 2.492, 13.44], [4.183, 9.732, 8.053], [3.269, 7.6, 15.091], [0.881, 2.665, 5.92], [4.234, 6.1, 5.998], [9.194, 8.958, 9.773], [10.182, 8.154, 17.188], [3.081, 7.919, 9.77], [2.552, 6.37, 9.789], [3.01, 3.944, 6.528], [10.464, 6.344, 6.677], [6.355, 4.455, 5.313], [4.367, 0.51, 7.091], [1.066, 6.268, 10.437], [2.195, 3.93, 13.017], [6.375, 6.315, 9.154], [2.219, 2.569, 6.839], [7.271, 3.165, 5.728], [0.368, 2.125, 9.129], [5.635, 7.766, 9.167], [9.401, 7.14, 5.67], [5.075, 1.674, 7.993], [9.952, 0.317, 16.464], [8.834, 10.138, 23.246], [0.052, 7.284, 19.999], [7.388, 0.033, 15.458], [5.334, 8.675, 21.853], [6.98, 1.567, 16.653], [1.834, 0.898, 21.666], [1.835, 3.423, 21.854], [7.084, 0.932, 23.622], [9.504, 4.163, 17.708], [2.131, 1.257, 17.995], [6.88, 8.836, 12.49], [7.083, 7.556, 22.143], [3.582, 6.182, 23.614], [5.659, 3.906, 19.198], [8.794, 9.209, 15.892], [1.834, 10.14, 23.248], [3.585, 8.99, 23.674], [8.832, 0.892, 21.663], [5.11, 5.691, 19.587], [6.735, 0.212, 18.338], [8.437, 5.808, 18.227], [0.099, 2.001, 19.891], [1.469, 9.267, 18.904], [8.856, 1.077, 19.514], [3.584, 0.932, 23.618], [1.834, 8.673, 21.855], [2.089, 7.109, 17.626], [5.335, 6.149, 21.661], [2.123, 3.318, 18.526], [3.584, 2.307, 22.147], [8.834, 3.418, 21.858], [5.334, 4.892, 23.243], [7.081, 3.742, 23.673], [3.582, 7.559, 22.144], [1.163, 1.145, 16.255], [7.083, 8.99, 23.669], [1.834, 6.4, 19.567], [9.081, 9.684, 19.245], [0.085, 3.739, 23.673], [8.408, 2.445, 17.83], [5.335, 10.141, 23.246], [8.836, 8.669, 21.855], [0.081, 6.18, 23.623], [5.755, 8.933, 18.457], [2.975, 3.8, 16.924], [8.837, 6.142, 21.662], [2.463, 0.26, 19.693], [1.828, 6.147, 21.664], [3.585, 3.742, 23.672], [5.367, 6.518, 17.773], [8.795, 7.729, 19.057], [0.084, 7.553, 22.148], [4.326, 10.233, 19.344], [5.382, 1.856, 19.273], [4.609, 8.975, 16.849], [0.085, 8.989, 23.674], [7.083, 6.183, 23.614], [0.684, 4.768, 18.783], [1.834, 4.891, 23.246], [7.083, 2.305, 22.148], [7.536, 8.264, 17.336], [1.605, 2.021, 14.506], [0.084, 2.304, 22.147], [5.334, 3.424, 21.852], [6.862, 7.696, 19.872], [3.412, 2.206, 19.959], [6.944, 2.622, 14.892], [5.337, 0.898, 21.666], [8.834, 4.89, 23.246], [0.082, 0.93, 23.618], [9.074, 4.75, 15.885], [0.302, 3.981, 14.564], [0.818, 8.149, 14.194], [5.531, 5.058, 15.342], [5.249, 2.032, 17.31], [8.1, 1.038, 13.42], [9.497, 9.81, 13.986], [1.78, 5.29, 11.836], [7.256, 6.172, 16.347], [5.628, 3.641, 14.292], [7.013, 10.298, 10.59], [2.378, 6.648, 12.812], [3.224, 4.91, 19.329], [6.339, 0.924, 12.329], [4.506, 10.475, 12.592], [4.151, 2.727, 14.362], [3.628, 7.324, 20.035], [0.052, 4.884, 12.388], [1.586, 5.702, 15.168], [7.884, 7.631, 14.758], [3.055, 1.447, 12.292], [3.652, 5.695, 16.474]]}, "notes_on_the_results": {"known_limit": "Where our DFT code holds a lanthanide's 4f shell in the core, it uses pslibrary's PAW files with an added f projector. That projector was set by agreement with VASP, so a repeat in VASP isn't wholly independent. "}, "run_times": ["melt and quench of 2 cells with the learned potential PET-MAD, 64 runs (165 atoms): 2,125 to 6,753 s each on 4 vCPUs (AMD EPYC, Intel Xeon).", "r²SCAN relaxation in our DFT code, 128 runs (165 atoms): 125 to 867 s each on 16 vCPUs (AMD EPYC, Intel Xeon).", "HSE06 single point in our DFT code, 4 runs (165 atoms): 452 to 1,089 s each on 16 vCPUs (AMD EPYC, Intel Xeon)."]}